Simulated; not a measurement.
{"formula": "SrY3Ag4", "space_group": "P4/mmm", "property": "orbital make-up of the electronic states", "method": {"name": "r²SCAN, with Löwdin's projections of the states", "program": "our DFT code", "known_error": "In our tests on 61 crystals, our DFT code and VASP agreed within 0.05 eV on a centre and 1 point on a share nine times in ten, but another choice of orbitals often changes a share by 10 to 60% of itself, and typically moves a centre by 0.1 eV, or by 0.3 for an early metal's d and 0.7 for a metal's p."}, "notes": ["Our DFT code projects the states on free atoms' orbitals, made orthogonal by Löwdin's method, and our own script averages over energy, so counts and shares are approximate.", "A shell's centre is the mean energy of the middle 80% of its filled states, over all its element's atoms, and its marks are the means around their 10% and 90% points. Its count includes its share of the bonds, so a formally empty shell has one too.", "Energies are from the Fermi level, and states are counted down to −12 eV, or −17 for Y 4d. A shell may have gaps between its marks, so its centre is a mean and needn't be a level. Weight in a distant band can pull a mark far out, and the centre too.", "Densities of states are of both spins, and are converged to about 5%, except beside narrow peaks and in dips. Those at the Fermi level are averaged over about 0.1 eV, so beside a steep edge they take in its tail.", "The rest of the states lies in shells that aren't named, such as most elements' outer s, or in no orbital, as between the atoms. Most metals' empty p shells aren't projected on, so their neighbours' counts and shares take in part of that weight.", "The empty d shell of Sr is projected on for the shares, and not for the counts.", "The d shells of Sr and Y are wide enough to take in part of the neighbours' states, so their weight in the filled states and at the Fermi level can be too high."], "structure": {"cell": {"a": 5.2, "c": 7.381}, "sites": [["Sr", "1a", 0, 0, 0], ["Y", "1b", 0, 0, 0.5], ["Y", "1c", 0.5, 0.5, 0], ["Y", "1d", 0.5, 0.5, 0.5], ["Ag", "4i", 0, 0.5, 0.27]], "relaxed_in": "r²SCAN", "starting_structure": "a calculated one from the Alexandria database"}, "values": {"filled_shells": {"Y 4d": {"electrons_per_atom": 2.2, "centre_eV": -1.72, "lower_mark_eV": -5.2, "upper_mark_eV": -0.2}, "Ag 4d": {"electrons_per_atom": 9.8, "centre_eV": -5.11, "lower_mark_eV": -5.4, "upper_mark_eV": -4.7}}, "states_at_the_fermi_level_per_eV_per_atom": 0.66, "mean_states_per_eV_per_atom_in_ranges_from_the_fermi_level": {"−1.5 to 0 eV": 0.53, "−0.3 to 0 eV": 0.77, "0 to 0.3 eV": 0.62, "0 to 1.5 eV": 0.76}, "shares_at_the_fermi_level_percent": {"Y 4d": 56, "Sr 4d": 11, "Ag 4d": 4, "the rest": 29}, "states_at_the_fermi_level_per_eV_per_atom_of_its_element": {"Sr 4d": 0.58, "Y 4d": 0.98, "Ag 4d": 0.058}}, "ground_state": {"method": "r²SCAN", "program": "our DFT code", "energy_above_hull_meV_per_atom": 49, "magnetic_order": "none"}, "notes_on_the_results": {"notes": ["Within 1.5 eV of the Fermi level the density of states, per eV and atom and averaged over about 0.1 eV, is highest (1.35) at +0.85 eV. It stays above half of that from +0.53 to +1.28 eV. Within 1.5 eV of the Fermi level it is lowest (0.19) at −1.45 eV."]}, "run_times": {"this_property": ["Our DFT code, r²SCAN single point with density of states, 2 runs (8 atoms, 245 k-points, 1,521-point k-mesh for the density of states): 16 s each on 16 vCPUs (AMD EPYC).", "Of these, the runs added for the analysis of the shells (methods run: r²SCAN) used 4.3 vCPU-minutes.", "Of these, the runs added for the analysis of the Fermi level (methods run: r²SCAN) used 4.3 vCPU-minutes.", "A calculation may also rest on runs that weren't added for it."]}}